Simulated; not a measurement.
{"formula": "Li2VF5·H2O", "space_group": "P-1", "property": "magnetic ground state among collinear orders", "method": {"name": "r²SCAN+U (U = 1 eV on V)", "program": "dft", "known_error": "On oxides and halides with a U in our tests, it told rightly whether a magnet has a net moment or is an antiferromagnet in 158 of 184, missed measured ordered moments by 0.3 μB on average, and gave an order to 10 of 11 that really have none. Its competing phases and elements may have used any of our builds. Put on one zero, their energies agreed within 0.13 meV per atom in nine of ten, but about one magnetic run in fifty ended in another state."}, "notes": ["The moments are spins alone, and a site's is that within a sphere whose radius is about 0.4 of its atom's shortest bond.", "This is the lowest state found from 17 collinear starts.", "In our tests on five chlorides and bromides, the gap in r²SCAN with a U was up to 1.5 eV too narrow. We have tested no fluoride, whose gap may be several eV too narrow."], "caution": "Some of these results are doubtful; see the notes after them.", "values": {"magnetic_order": "ferromagnetic", "kind_of_order_is_decided_in_this_method": false, "net_moment_μB_per_formula_unit": 2.0, "magnetisation_T": 0.21, "site_moments_μB": {"V": 1.51}}, "structure": {"cell": {"a": 5.199, "b": 5.736, "c": 7.783, "alpha": 86.65, "beta": 86.16, "gamma": 71.24}, "sites": [["Li", "2i", 0.172, 0.2768, 0.0412], ["Li", "2i", 0.2541, 0.1936, 0.4305], ["V", "2i", 0.2959, 0.7366, 0.2507], ["O", "2i", 0.469, 0.6357, 0.7102], ["H", "2i", 0.3123, 0.6699, 0.6376], ["H", "2i", 0.4011, 0.7141, 0.8198], ["F", "2i", 0.0592, 0.6069, 0.1342], ["F", "2i", 0.0915, 0.0929, 0.2238], ["F", "2i", 0.1085, 0.7012, 0.4669], ["F", "2i", 0.4657, 0.151, 0.6276], ["F", "2i", 0.4723, 0.7649, 0.0298]], "relaxed_in": "r²SCAN+U (U = 1 eV on V)", "starting_structure": "a calculated one from the Alexandria database"}, "ground_state": {"method": "r²SCAN+U", "program": "dft", "energy_above_hull_meV_per_atom": 25}, "notes_on_the_results": {"notes": ["The lowest orders that were compared lie within 1 meV per magnetic atom of each other, so in this method the crystal would order only below about 10 K, if at all, unless other pairs of spins couple more strongly.", "Started from a learned potential's guess instead, DFT relaxes the crystal into another form, with space group P-1 and 9.91 Å³ per atom, which is 5 meV per atom lower. That form is ferromagnetic, with moments of up to 1.50 μB within atomic spheres.", "The magnetic order is undecided, since the lowest states are too close to rank with confidence. One of them has opposed spins and no net moment, and the values are for another.", "The electrons with a U may settle in several states, and this is the lowest that a search found in this cell."]}}